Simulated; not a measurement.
{"formula": "Ba2Au6Sn3", "space_group": "P-62m", "property": "Mössbauer parameters", "of": {"nucleus": "197Au"}, "method": {"name": "r²SCAN", "program": "dft", "known_error": "Those of linear gold(I) were 11 to 38% too small, and those of square-planar gold(III) up to 1.9 mm/s off, most of all where the measured one is near zero."}, "notes": ["Spin–orbit coupling is left out, which can move the gradients at and beside Au and Sn. In our tests it moved some heavy elements' by next to nothing, and Bi's in Bi₂Se₃ by over half.", "The line was fitted to shifts from −1.47 to +2.45 mm/s, so one outside that range may be further off."], "structure": {"cell": {"a": 8.245, "c": 4.956}, "sites": [["Ba", "2c", "1/3", "2/3", 0], ["Au", "3f", 0.1977, 0, 0], ["Au", "3g", 0.6592, 0, 0.5], ["Sn", "3g", 0.3282, 0, 0.5]], "relaxed_in": "r²SCAN", "starting_structure": "a calculated one from the Alexandria database"}, "values": {"sites": {"Au1": {"isomer_shift_mm_per_s": null, "quadrupole_splitting_mm_per_s": 1.91, "Vzz_1e21_V_per_m2": 17.7, "asymmetry": 0.32, "Vzz_axis": "at right angles to c"}, "Au2": {"isomer_shift_mm_per_s": null, "quadrupole_splitting_mm_per_s": 3.18, "Vzz_1e21_V_per_m2": 29.3, "asymmetry": 0.37, "Vzz_axis": "along c"}}}, "ground_state": {"method": "r²SCAN", "program": "dft", "energy_above_hull_meV_per_atom": 55, "magnetic_order": "none"}, "notes_on_the_results": {"notes": ["The parameters are for atoms at rest. Velocities are for the γ ray of 77.3 keV. The splitting has the sign of eQVzz, for the ground level's tabulated quadrupole moment Q of +547 mb (Stone, IAEA, INDC(NDS)-0833, 2021). A site's number counts its element's sites in the structure's order.", "At Au1 the isomer shift comes out as +3.67 mm/s.", "At Au2 the isomer shift comes out as +3.92 mm/s.", "By Löwdin's projections in the DFT code, Au1's d orbitals hold 9.71 electrons, and dxy + dx²−y² − (dxz + dyz)/2 − dz² is −0.06, with z along the axis of Vzz; Au2's d orbitals hold 9.69 electrons, and dxy + dx²−y² − (dxz + dyz)/2 − dz² is −0.07, with z along the axis of Vzz. These counts move charge from anions to cations, so they compare only between sites with like neighbours, and to about 0.03 electron. A positive imbalance makes Vzz more positive, but uneven p orbitals, which aren't counted, often outweigh it.", "The isomer shift is against a source in Pt, from the density at the nucleus by a straight line that is fitted to the measured shifts of 12 sites. It misses those by nearly a fifth of their range, so the shift isn't given as a value."]}, "run_times": {"this_property": ["r²SCAN single point with electric field gradients (11 atoms, 832 k-points): 74 s on 4 vCPUs (Intel Xeon).", "r²SCAN single point with electric field gradients on a coarser k-mesh as a check (11 atoms, 360 k-points): 66 s on 4 vCPUs (Intel Xeon).", "r²SCAN single point (11 atoms, 360 k-points): 81 s on 4 vCPUs (Intel Xeon).", "Together these used 15 vCPU-minutes."]}}